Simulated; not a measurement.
{"molecule": "MoH2F", "what": "How fluorodihydridomolybdenum ionises, takes up an electron and breaks into ions, in the gas", "formula": "H2FMo", "about": "Each species is calculated as one molecule in vacuum, in its lowest form found. Molecules are chosen to fill series, and some have never been made.", "series": ["The ions of MH2F, in the gas", "The ions of MoFX2, in the gas", "The ions of MoH2X, in the gas", "The ions of MoHₙF, in the gas", "The ions of MoH₃₋ₙFₙ, in the gas", "The ions of MoH2Fₙ, in the gas", "Ions by the loss of H from MH2F, in the gas", "Ions by the loss of X from MoFX2, in the gas", "Ions by the loss of H from MoH2X, in the gas", "Ions by the loss of H from MoH₃₋ₙFₙ, in the gas", "Ions by the loss of H from MoH2Fₙ, in the gas", "Ions by the loss of F from MH2F, in the gas", "Ions by the loss of F from MoFX2, in the gas", "Ions by the loss of X from MoH2X, in the gas", "Ions by the loss of F from MoHₙF, in the gas", "Ions by the loss of F from MoH₃₋ₙFₙ, in the gas", "Ions by the loss of F from MoH2Fₙ, in the gas"], "method": {"program": "PySCF 2.15.1, with density fitting. Our own code converges most of its orbitals, by direct minimisation, moves the atoms, and does some of its sums in a faster order.", "structures": "Relaxed in ωB97X-D3(BJ) and def2-TZVP (def2-SVP on C and H past 12 atoms), with core potentials beyond Kr, and with diffuse s and p functions for an anion. Differences of its forces gave the harmonic vibrations. Hirshfeld's charges and spins rest on spherical, spin-restricted Hartree–Fock atoms in their ground configurations, with fractional fillings.", "search": "A neutral's shapes, conformers and spins were searched with the learned potential OrbMol-v2, and then with DFT. Each ion was relaxed in its likely spins, first in def2-SVP, from the neutral's structure, from forms that the potential proposed and, with up to 8 atoms, from stretched and bent ones. It's the lowest form that any start reached, even if its bonds changed. Other isomers weren't searched for, and may lie lower.", "energies": "Differences of single points on those structures, with all electrons and scalar relativity (X2C), in x2c-TZVPPall with diffuse s, p and d functions (on H, x2c-TZVPall with a diffuse s). Each electronic state is the lowest found in ωB97X-D3(BJ), and the other methods start from it. Open shells are unrestricted, and so is a singlet where that was found to lower it. The main method is ωB97M-V, whose VV10 term is added after convergence, and B2GP-PLYP is a double hybrid. Each species has the spin that is lowest in ωB97M-V, unless all three other functionals put another lower. PBE0, and r²SCAN more so, tend to spread a hole or an extra electron too widely, which makes such ions too stable. An anion counts only if it holds its electron, in ωB97M-V and at its own structure, since the energy of one that doesn't depends on the basis.", "CCSD(T)": "On BHandHLYP's determinant of the same state, in x2c-QZVPPall with diffuse s to f functions (on H, x2c-TZVPPall with diffuse s and p). The empty orbitals are cut to the natural ones with fillings over about 10⁻⁴, and MP2 adds the rest. The valence is correlated, with the outer core of groups 1 to 12 and the filled d shell of groups 13 and 14. It isn't extrapolated to a complete basis.", "shared_terms": "Every method's value includes the same spin–orbit shift, from two-component X2C with Boettger's screening, in a split-valence basis, with 30% exact and 70% non-collinear Slater exchange, whose spin part is scaled where a transition metal's spin would otherwise change. In tests that scaling itself lowered a state by up to 0.14 eV (2% of an ionisation energy), and which states had it isn't recorded. The shift can also miss much of a degenerate level's lowering, which matters most in small radicals of heavy metals. Adiabatic values and thresholds are for 0 K, with the same unscaled zero-point energies. Vertical ones have none. An affinity is positive where the anion lies below the neutral."}, "checks_against_measurements": ["On 24 measured vertical ionisation energies of transition metals' compounds (d⁰ and d¹⁰ halides and oxides, metallocenes and two carbonyls), ωB97M-V is off by a mean of 0.22 eV (2.3%), which passes the limit of 5% that was set beforehand, as do its trends. It had no case like this one, so this counts as unchecked.", "On 23 measured adiabatic ionisation energies of transition metals' compounds (small oxides, carbonyls, Cp compounds and three monofluorides), ωB97M-V is off by a mean of 0.22 eV (2.9%), which passes the limit of 5% that was set beforehand, as do its trends. It had no case like this one, so this counts as unchecked.", "On 36 measured adiabatic electron affinities of transition metals' compounds (mostly oxides and carbonyls, with only two halides), ωB97M-V is off by a mean of 0.20 eV (9.8%), which passes the limit of 12% that was set beforehand, as do its trends. It had no case like this one, so this counts as unchecked.", "On 14 measured vertical detachment energies (two thirds of them of metal halides' closed-shell anions), ωB97M-V is off by a mean of 0.13 eV (2.7%), but that is too few to judge. It gave no value for 1 more. Its mean signed error is -2.0%, and its largest is 0.22 eV. Its differences between related molecules are 17% off, and 5 of the 5 that are clearly not zero have the right sign. The other methods' mean errors are PBE0-D3(BJ) 11.1% on 14, r²SCAN-D4 15.0% on 14, B2GP-PLYP-D3(BJ) 5.4% on 14, CCSD(T) 1.2% on 14.", "On 16 measured thresholds of dissociative ionisation (of halomethanes, three hydrides and three carbonyls), ωB97M-V is off by a mean of 0.25 eV (2.1%), which passes the limit of 3% that was set beforehand, as do its trends. It had no case like this one, so this counts as unchecked.", "Vertical affinities and the other thresholds have no check of their own."], "check_of_the_search": "120 of these molecules, of up to 25 atoms, were drawn at random and calculated again from other starts, with twice the search. Of 63 main-group ones, 59 kept their ionisation energies and adiabatic affinity within 0.05 eV (about 0.5% of an ionisation energy), and in 1 a value changed by over 0.2 eV or only one search found the ion. Of 57 with a transition metal, 54 kept their ionisation energies and adiabatic affinity within 0.05 eV (about 0.5% of an ionisation energy), and in none a value changed by over 0.2 eV or only one search found the ion.", "check_in_a_second_code": "Psi4 1.11 repeated ωB97M-V's single points for 56 small molecules drawn at random, from its own first guess and with no search for the electronic state. Of 99 adiabatic ionisation energies and affinities, 88 agree within 0.02 eV (about 0.2% of an ionisation energy, or 1% of an affinity), and 9 differ by over 0.1 eV. In 8 of those Psi4's total energies are the higher, as they would be if it stopped in a higher state. The median difference is 0.3 meV. ", "ionisation": {"vertical_ionisation_energy": {"eV": {"ωB97M-V": 9.09, "PBE0-D3(BJ)": 9.14, "r²SCAN-D4": 9.09, "B2GP-PLYP-D3(BJ)": 9.1, "CCSD(T)": 9.1}, "agreement": "They agree on its sign, and span 0.05 eV (1% of ωB97M-V's).", "of_which_eV": {"spin–orbit": -0.01}}, "adiabatic_ionisation_energy": {"the_ion_is": "rearranged", "eV": {"ωB97M-V": 8.13, "PBE0-D3(BJ)": 8.19, "r²SCAN-D4": 8.43, "B2GP-PLYP-D3(BJ)": 8.08, "CCSD(T)": 8.16}, "agreement": "They agree on its sign, and span 0.35 eV (4% of ωB97M-V's).", "of_which_eV": {"zero-point": 0.07, "spin–orbit": -0.01}}, "the_ion's_relaxation_from_the_neutral's_structure_in_ωB97M-V_eV": -1.02, "the_orbital_that_is_emptied_in_ωB97M-V": {"percent_on": {"Mo 4d": 72, "Mo 5s": 13, "F 2p": 9, "beyond the free atoms' filled and partly filled shells": 5}, "rms_radius_Å": 1.3, "without_that_electron_it_is_a": "triplet"}, "notes": ["MoH2F⁺ has 1 new H–H contact at a bonding distance (0.77 Å).", "A spectrum is unlikely to show the adiabatic value, since that form is so unlike the neutral, and a barrier may lie between them.", "In the search's def2-SVP, the lowest form with the neutral's bonds is a triplet 0.6 eV higher, which may not be a minimum."]}, "attachment": {"vertical_electron_affinity": {"eV": {"ωB97M-V": 0.64, "PBE0-D3(BJ)": 0.68, "r²SCAN-D4": 0.7, "B2GP-PLYP-D3(BJ)": 0.62, "CCSD(T)": 0.73}, "agreement": "They agree on its sign, and span 0.11 eV (17% of ωB97M-V's).", "of_which_eV": {"spin–orbit": 0.0}}, "adiabatic_electron_affinity": {"eV": {"ωB97M-V": 1.41, "PBE0-D3(BJ)": 1.41, "r²SCAN-D4": 1.37, "B2GP-PLYP-D3(BJ)": 1.39, "CCSD(T)": 1.51}, "agreement": "They agree on its sign, and span 0.14 eV (10% of ωB97M-V's).", "of_which_eV": {"zero-point": 0.07, "spin–orbit": 0.0}}, "anion's_vertical_detachment_energy": {"eV": {"ωB97M-V": 2.04, "PBE0-D3(BJ)": 2.12, "r²SCAN-D4": 2.16, "B2GP-PLYP-D3(BJ)": 2.06, "CCSD(T)": 2.15}, "agreement": "They agree on its sign, and span 0.12 eV (6% of ωB97M-V's).", "of_which_eV": {"spin–orbit": 0.0}}, "the_ion's_relaxation_from_the_neutral's_structure_in_ωB97M-V_eV": -0.71, "the_extra_electron's_orbital_in_the_relaxed_anion_in_ωB97M-V": {"percent_on": {"Mo 4d": 74, "Mo 5s": 13, "F 2p": 6, "beyond the free atoms' filled and partly filled shells": 4}, "rms_radius_Å": 1.5, "without_that_electron_it_is_a": "quartet"}}, "breaking": {"a_threshold_is": "The least energy that an electron has to bring, for two parts at rest in their lowest forms. An ion can appear later than that, since no barrier or rate of breaking is calculated, and attachment happens only at the molecule's resonances, which aren't calculated either. A negative threshold means that the step gives out energy. To break a bond into neutrals or an ion pair, an electron usually has to excite the molecule first, which can take several eV more than the energy given. Only the breaks that are listed were calculated, and another, such as one within a ligand or the loss of H2 or HX, may need less.", "breaks": [{"parts": [{"species": "MoHF", "name": "fluorohydridomolybdenum", "spins": {"MoHF": "quintet", "MoHF⁺": "quartet", "MoHF⁻": "sextet"}, "in_ωB97M-V_eV": {"adiabatic ionisation energy": 8.45, "adiabatic electron affinity": 1.21}}, {"species": "H", "name": "hydrogen atom", "spins": {"H": "doublet", "H⁺": "singlet", "H⁻": "singlet"}, "in_ωB97M-V_eV": {"adiabatic ionisation energy": 13.45, "adiabatic electron affinity": 0.76}}], "thresholds": [{"bond dissociation energy at 0 K": "MoH2F → MoHF + H", "eV": {"ωB97M-V": 2.59, "PBE0-D3(BJ)": 2.47, "r²SCAN-D4": 2.57, "B2GP-PLYP-D3(BJ)": 2.51, "CCSD(T)": 2.56}, "agreement": "They agree on its sign, and span 0.12 eV (5% of ωB97M-V's).", "of_which_eV": {"zero-point": -0.18, "spin–orbit": 0.0}}, {"dissociative ionisation": "e⁻ + MoH2F → MoHF⁺ + H + 2 e⁻", "eV": {"ωB97M-V": 11.03, "PBE0-D3(BJ)": 11.05, "r²SCAN-D4": 11.27, "B2GP-PLYP-D3(BJ)": 11.02, "CCSD(T)": 11.15}, "agreement": "They agree on its sign, and span 0.25 eV (2% of ωB97M-V's).", "of_which_eV": {"zero-point": -0.16, "spin–orbit": -0.01}, "dissociation_energy_of_MoH2F⁺_into_these_in_ωB97M-V_eV": 2.9}, {"dissociative ionisation": "e⁻ + MoH2F → MoHF + H⁺ + 2 e⁻", "eV": {"ωB97M-V": 16.04, "PBE0-D3(BJ)": 16.11, "r²SCAN-D4": 16.17, "B2GP-PLYP-D3(BJ)": 16.08, "CCSD(T)": 16.16}, "agreement": "They agree on its sign, and span 0.13 eV (1% of ωB97M-V's).", "of_which_eV": {"zero-point": -0.18, "spin–orbit": 0.0}, "dissociation_energy_of_MoH2F⁺_into_these_in_ωB97M-V_eV": 7.91}, {"dissociative attachment": "e⁻ + MoH2F → MoHF⁻ + H", "eV": {"ωB97M-V": 1.37, "PBE0-D3(BJ)": 1.21, "r²SCAN-D4": 1.34, "B2GP-PLYP-D3(BJ)": 1.28, "CCSD(T)": 1.22}, "agreement": "They agree on its sign, and span 0.16 eV (12% of ωB97M-V's).", "of_which_eV": {"zero-point": -0.22, "spin–orbit": 0.0}, "dissociation_energy_of_MoH2F⁻_into_these_in_ωB97M-V_eV": 2.79}, {"dissociative attachment": "e⁻ + MoH2F → MoHF + H⁻", "eV": {"ωB97M-V": 1.82, "PBE0-D3(BJ)": 1.89, "r²SCAN-D4": 1.89, "B2GP-PLYP-D3(BJ)": 2.0, "CCSD(T)": 1.84}, "agreement": "They agree on its sign, and span 0.18 eV (10% of ωB97M-V's).", "of_which_eV": {"zero-point": -0.18, "spin–orbit": 0.0}, "dissociation_energy_of_MoH2F⁻_into_these_in_ωB97M-V_eV": 3.24}, {"ion pair": "e⁻ + MoH2F → MoHF⁺ + H⁻ + e⁻", "eV": {"ωB97M-V": 10.27, "PBE0-D3(BJ)": 10.47, "r²SCAN-D4": 10.59, "B2GP-PLYP-D3(BJ)": 10.51, "CCSD(T)": 10.43}, "agreement": "They agree on its sign, and span 0.32 eV (3% of ωB97M-V's).", "of_which_eV": {"zero-point": -0.16, "spin–orbit": -0.01}}]}, {"parts": [{"species": "MoH2", "name": "molybdenum dihydride", "spins": {"MoH2": "quintet", "MoH2⁺": "sextet", "MoH2⁻": "sextet"}, "in_ωB97M-V_eV": {"adiabatic ionisation energy, to MoH2⁺ (rearranged)": 7.0, "adiabatic electron affinity": 1.02}, "notes": ["MoH2⁺ has 1 new H–H contact at a bonding distance (0.77 Å).", "In the search's def2-SVP, the lowest form with the neutral's bonds is a quartet 0.9 eV higher, which may not be a minimum."]}, {"species": "F", "name": "fluorine atom", "spins": {"F": "doublet", "F⁺": "triplet", "F⁻": "singlet"}, "in_ωB97M-V_eV": {"adiabatic ionisation energy": 17.43, "adiabatic electron affinity": 3.34}}], "thresholds": [{"bond dissociation energy at 0 K": "MoH2F → MoH2 + F", "eV": {"ωB97M-V": 5.24, "PBE0-D3(BJ)": 5.06, "r²SCAN-D4": 5.25, "B2GP-PLYP-D3(BJ)": 5.2, "CCSD(T)": 5.19}, "agreement": "They agree on its sign, and span 0.19 eV (4% of ωB97M-V's).", "of_which_eV": {"zero-point": -0.1, "spin–orbit": 0.0}}, {"dissociative ionisation": "e⁻ + MoH2F → MoH2⁺ (rearranged) + F + 2 e⁻", "eV": {"ωB97M-V": 12.23, "PBE0-D3(BJ)": 12.17, "r²SCAN-D4": 12.57, "B2GP-PLYP-D3(BJ)": 12.16, "CCSD(T)": 12.2}, "agreement": "They agree on its sign, and span 0.41 eV (3% of ωB97M-V's).", "of_which_eV": {"zero-point": 0.0, "spin–orbit": 0.0}, "dissociation_energy_of_MoH2F⁺_into_these_in_ωB97M-V_eV": 4.1}, {"dissociative ionisation": "e⁻ + MoH2F → MoH2 + F⁺ + 2 e⁻", "eV": {"ωB97M-V": 22.67, "PBE0-D3(BJ)": 22.49, "r²SCAN-D4": 22.77, "B2GP-PLYP-D3(BJ)": 22.57, "CCSD(T)": 22.51}, "agreement": "They agree on its sign, and span 0.28 eV (1% of ωB97M-V's).", "of_which_eV": {"zero-point": -0.1, "spin–orbit": 0.0}, "dissociation_energy_of_MoH2F⁺_into_these_in_ωB97M-V_eV": 14.53}, {"dissociative attachment": "e⁻ + MoH2F → MoH2⁻ + F", "eV": {"ωB97M-V": 4.22, "PBE0-D3(BJ)": 4.07, "r²SCAN-D4": 4.28, "B2GP-PLYP-D3(BJ)": 4.27, "CCSD(T)": 4.11}, "agreement": "They agree on its sign, and span 0.21 eV (5% of ωB97M-V's).", "of_which_eV": {"zero-point": -0.17, "spin–orbit": 0.0}, "dissociation_energy_of_MoH2F⁻_into_these_in_ωB97M-V_eV": 5.63}, {"dissociative attachment": "e⁻ + MoH2F → MoH2 + F⁻", "eV": {"ωB97M-V": 1.9, "PBE0-D3(BJ)": 1.84, "r²SCAN-D4": 1.96, "B2GP-PLYP-D3(BJ)": 1.85, "CCSD(T)": 1.84}, "agreement": "They agree on its sign, and span 0.12 eV (6% of ωB97M-V's).", "of_which_eV": {"zero-point": -0.1, "spin–orbit": 0.0}, "dissociation_energy_of_MoH2F⁻_into_these_in_ωB97M-V_eV": 3.31}, {"ion pair": "e⁻ + MoH2F → MoH2⁺ (rearranged) + F⁻ + e⁻", "eV": {"ωB97M-V": 8.9, "PBE0-D3(BJ)": 8.95, "r²SCAN-D4": 9.28, "B2GP-PLYP-D3(BJ)": 8.81, "CCSD(T)": 8.86}, "agreement": "They agree on its sign, and span 0.47 eV (5% of ωB97M-V's).", "of_which_eV": {"zero-point": 0.0, "spin–orbit": 0.01}}]}], "notes": ["In ωB97M-V the lowest dissociative ionisation here is e⁻ + MoH2F → MoHF⁺ + H + 2 e⁻, at 11.03 eV. It's the lowest in the other methods too.", "In ωB97M-V the lowest dissociative attachment here is e⁻ + MoH2F → MoHF⁻ + H, at 1.37 eV. It's the lowest in the other methods too."]}, "structures": [{"species": "MoH2F", "spin": "quartet", "⟨S²⟩_in_ωB97M-V": 3.77, "spins_relaxed": ["doublet", "quartet"], "starts_relaxed": {"by the learned potential": 34, "by DFT": 10}, "in_ωB97X-D3(BJ)": {"parts": [{"part": "Mo", "count": 1, "Hirshfeld_charge_e": 0.57, "Hirshfeld_spin": 2.88}, {"part": "H", "count": 2, "distances_Å": {"Mo–H": 1.701}, "Hirshfeld_charge_e": -0.15, "Hirshfeld_spin": 0.02}, {"part": "F", "count": 1, "distances_Å": {"Mo–F": 1.855}, "Hirshfeld_charge_e": -0.28, "Hirshfeld_spin": 0.09}], "angles_degrees": {"F–Mo–H": [115, 116], "H–Mo–H": [107]}, "zero_point_energy_eV": 0.366, "harmonic_wavenumbers_cm⁻¹": "307 463 615 687 1903 1933", "atoms_Å": "Mo 0.000 0.000 0.000; H 0.449 -1.593 -0.393; H -1.346 0.401 -0.959; F 1.375 1.244 0.004"}}, {"species": "MoH2F⁺", "spin": "quintet", "⟨S²⟩_in_ωB97M-V": 6.01, "spins_relaxed": ["singlet", "triplet", "quintet"], "starts_relaxed": {"by the learned potential": 60, "by DFT": 19}, "in_ωB97X-D3(BJ)": {"parts": [{"part": "Mo", "count": 1, "Hirshfeld_charge_e": 1.07, "Hirshfeld_spin": 3.73}, {"part": "H", "count": 2, "distances_Å": {"Mo–H": 2.128}, "Hirshfeld_charge_e": 0.08, "Hirshfeld_spin": 0.05}, {"part": "F", "count": 1, "distances_Å": {"Mo–F": 1.841}, "Hirshfeld_charge_e": -0.23, "Hirshfeld_spin": 0.17}], "angles_degrees": {"F–Mo–H": [169, 170], "H–Mo–H": [21]}, "zero_point_energy_eV": 0.435, "harmonic_wavenumbers_cm⁻¹": "254 260 698 736 1059 4004", "atoms_Å": "Mo 0.000 0.000 0.000; H 0.234 -2.069 0.440; H 0.571 -2.035 -0.254; F -0.355 1.804 -0.079"}}, {"species": "MoH2F⁻", "spin": "quintet", "⟨S²⟩_in_ωB97M-V": 6.02, "spins_relaxed": ["singlet", "triplet", "quintet"], "starts_relaxed": {"by the learned potential": 60, "by DFT": 18}, "in_ωB97X-D3(BJ)": {"parts": [{"part": "Mo", "count": 1, "Hirshfeld_charge_e": -0.01, "Hirshfeld_spin": 3.81}, {"part": "H", "count": 2, "distances_Å": {"Mo–H": 1.778}, "Hirshfeld_charge_e": -0.27, "Hirshfeld_spin": 0.05}, {"part": "F", "count": 1, "distances_Å": {"Mo–F": 2.032}, "Hirshfeld_charge_e": -0.46, "Hirshfeld_spin": 0.08}], "angles_degrees": {"F–Mo–H": [137], "H–Mo–H": [87]}, "zero_point_energy_eV": 0.298, "harmonic_wavenumbers_cm⁻¹": "220 326 457 585 1568 1647", "atoms_Å": "Mo 0.000 0.000 0.000; H -0.138 -1.771 -0.069; H -1.653 0.055 -0.651; F 1.404 1.349 0.581"}}], "run_times": ["search over shapes, conformers and spins, with the learned potential OrbMol-v2, 3 runs (3 to 4 atoms): 11 to 16 s each on 4 vCPUs (AMD EPYC).", "ωB97X-D3(BJ) relaxations of a neutral species, with its vibrations, and its single points in four functionals and with spin–orbit coupling, and its ions at that structure, its Hartree–Fock orbitals and its dipole in small fields, in PySCF, 5 runs (1 to 4 atoms): 6 to 290 s each on 4 vCPUs (AMD EPYC).", "CCSD(T) in a quadruple-zeta basis, in PySCF, 6 runs (3 to 4 atoms): 37 to 277 s each on 8 vCPUs (AMD EPYC, Intel Xeon).", "search over the ions' shapes, conformers and spins, with the learned potential OrbMol-v2, 3 runs (3 to 4 atoms): 19 to 29 s each on 4 vCPUs (AMD EPYC).", "ωB97X-D3(BJ) relaxations of a cation, with its vibrations, and its single points in four functionals and with spin–orbit coupling, in PySCF, 5 runs (1 to 4 atoms): 4 to 368 s each on 4 vCPUs (AMD EPYC).", "ωB97X-D3(BJ) relaxations of an anion, with its vibrations, and its single points in four functionals and with spin–orbit coupling, in PySCF, 5 runs (1 to 4 atoms): 4 to 260 s each on 4 vCPUs (AMD EPYC).", "CCSD(T) in a quadruple-zeta basis, in PySCF, 9 runs (1 to 3 atoms): 4 to 85 s each on 4 vCPUs (AMD EPYC)."]}